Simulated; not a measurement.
{"formula": "BiGaIr2S6", "space_group": "P2_1/m", "property": "point defect", "of": {"defect": "interstitial H"}, "method": {"name": "HSE06 supercell at one k-point, with the atoms held where r²SCAN left them after a search in PBEsol, and corrected for its size", "program": "VASP 6.6.1, with our DFT code for the band gap and the permittivities, and pydefect 0.10.1 for the correction", "known_error": "Hydrogen's levels were 0.09 eV from measured ones on average in eight semiconductors."}, "notes": ["Charges from +1 to −1 were calculated, in a supercell of 60 atoms whose images lie 10.6 Å apart. There, at one mean-value k-point, away from Γ, VASP relaxed twelve defect structures with PBEsol, and then, with r²SCAN, the best at each charge that the defect held. A relaxation stops, often at its first step in the second functional, once it is predicted to gain under 4 meV more in the first or 8 meV in the second, and that gain is counted. One that runs out of steps may have up to 50 meV left. The size correction (after Kumagai and Oba) uses a static permittivity of 13 to 26 by axis.", "Only its likeliest places were calculated, so a lower one may have been missed. Only the nearest neighbours are listed, so longer bonds may be left out."], "caution": "The crystal's structure or ground state is in some doubt; see the notes after the results.", "values": {"host_band_gap_eV": 1.65, "stable_charges": [1, -1], "transition_levels": [{"charges": "+1/-1", "above_valence_band_eV": 1.09, "below_conduction_band_eV": 0.56}]}, "structure": {"cell": {"a": 10.56, "b": 3.683, "c": 11.565, "beta": 116.24}, "sites": [["Bi", "2e", 0.0995, 0.25, 0.372], ["Ga", "2e", 0.6623, 0.25, 0.9211], ["Ir", "2e", 0.2516, 0.25, 0.7526], ["Ir", "2e", 0.4572, 0.25, 0.3532], ["S", "2e", 0.0499, 0.25, 0.7963], ["S", "2e", 0.2537, 0.25, 0.1446], ["S", "2e", 0.4587, 0.25, 0.7228], ["S", "2e", 0.6322, 0.25, 0.5699], ["S", "2e", 0.6399, 0.25, 0.107], ["S", "2e", 0.8554, 0.25, 0.3917]], "relaxed_in": "r²SCAN", "starting_structure": "a calculated one from the Open Quantum Materials Database"}, "ground_state": {"method": "r²SCAN", "program": "our DFT code", "energy_above_hull_meV_per_atom": 28, "magnetic_order": "none"}, "notes_on_the_results": {"notes": ["VASP then ran HSE06 on three of the defect's structures and on the perfect cell, with the atoms held. Those are the states that were stable in r²SCAN or might become so, and the hybrid hasn't tested any other charge. The valence-band top is the perfect cell's highest level, moved by r²SCAN's step from its k-point to the true top, and the gap of 1.6 eV is HSE06's by our DFT code. These values leave out spin–orbit coupling, which narrows the ground state's gap by 0.07 eV.", "As the Fermi level rises through the gap, the defect's charge goes from +1 to −1. (+1/−1) lies 1.09 eV above the valence-band top and 0.56 eV below the conduction-band bottom. It takes more than one electron at once (negative U), and there the charge 0 lies 0.47 eV higher.", "Counting from the valence-band top, the study from r²SCAN's energies, in the same gap, has (+1/−1) at 1.01 eV.", "At a charge of +1, it has 1 S at 1.36 Å. At a charge of −1, it has 1 Ga at 1.52 Å, and one Ga atom has moved 0.9 Å towards it.", "The remaining notes are on the crystal's structure and ground state.", "Spin–orbit coupling narrows the gap in r²SCAN little, if at all. In our tests on such compounds of Pb, Bi or Po, that gap was typically 20 to 30% narrower than HSE06's, which may itself be too wide."]}, "run_times": {"this_property": ["Our DFT code, r²SCAN single point (20 atoms, 24 k-points): 22 s on 4 vCPUs (AMD EPYC).", "Our DFT code, r²SCAN single point (20 atoms, 100 k-points): 16 s on 16 vCPUs (AMD EPYC).", "Our DFT code, HSE06 single point with band energies (20 atoms, 48 k-points, bands at 4 k-points): 3.1 min on 32 vCPUs (AMD EPYC).", "Our DFT code, r²SCAN single point with band energies (20 atoms, 70 k-points, bands at 4 k-points): 10 s on 16 vCPUs (AMD EPYC).", "Our DFT code, r²SCAN DFPT Γ-point phonons, permittivity and Born charges with their ground state (20 atoms, 70 k-points, further k-points of its own for the field's response): 3.5 min on 16 vCPUs (AMD EPYC).", "pydefect, finite-size charge corrections, 14 runs: 2 to 3 s each on 4 vCPUs (AMD EPYC), summing to 35 s.", "Its runs, timed or not, include those on the perfect crystal, and the semilocal search for the defect's structures."]}}